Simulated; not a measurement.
{"formula": "AgPdTe", "space_group": "P4/nmm", "property": "Bader charges", "method": {"name": "r²SCAN, with Bader's analysis of the density", "program": "our DFT code", "known_error": "In our tests on over 100 crystals, our DFT code's and VASP's mean charges of an element differed by 0.01 e in the median, and by about 0.3 e at most, in perchlorates, where our DFT code's match a calculation with all the electrons."}, "notes": ["A Bader charge is not an oxidation state: in a salt it's usually smaller, and in an alloy it also counts how the atoms share the space.", "Our own script averages the atoms' charges, and gives any maximum of the density on a bond between two like atoms of a non-metal or metalloid to those atoms.", "Electrons between the atoms, as in an electride, count as an atom's unless the density has a maximum there.", "The values leave out spin–orbit coupling."], "values": {"mean_charges_e": {"Ag": 0.18, "Pd": -0.14, "Te": -0.04}, "mean_basin_volumes_Å3": {"Ag": 19.1, "Pd": 16.6, "Te": 26.2}}, "structure": {"origin_choice": 2, "cell": {"a": 4.409, "c": 6.372}, "sites": [["Ag", "2c", 0.25, 0.25, 0.289], ["Pd", "2a", 0.75, 0.25, 0], ["Te", "2c", 0.25, 0.25, 0.7345]], "relaxed_in": "r²SCAN", "starting_structure": "a calculated one from the Alexandria database"}, "ground_state": {"method": "r²SCAN", "program": "our DFT code", "energy_above_hull_meV_per_atom": 62, "magnetic_order": "none"}, "run_times": {"this_property": ["Our DFT code, r²SCAN single point with Bader charges (6 atoms, 720 k-points): 16 s on 4 vCPUs (AMD EPYC)."]}}